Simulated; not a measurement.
{"formula": "Y5Zr3", "space_group": "Cmmm", "property": "Bader charges", "method": {"name": "r²SCAN, with Bader's analysis of the density", "program": "our DFT code", "known_error": "In our tests on over 100 crystals, our DFT code's and VASP's mean charges of an element differed by 0.01 e in the median, and by about 0.3 e at most, in perchlorates, where our DFT code's match a calculation with all the electrons."}, "notes": ["Sites are numbered by element in the order of the structure's list, and are given only where an element's atoms differ by 0.05 e or more.", "A Bader charge is not an oxidation state: in a salt it's usually smaller, and in an alloy it also counts how the atoms share the space.", "Our own script averages the atoms' charges, and gives any maximum of the density on a bond between two like atoms of a non-metal or metalloid to those atoms.", "Electrons between the atoms, as in an electride, count as an atom's unless the density has a maximum there."], "structure": {"cell": {"a": 9.679, "b": 9.888, "c": 4.777}, "sites": [["Y", "2a", 0, 0, 0], ["Y", "4e", 0.25, 0.25, 0], ["Y", "4j", 0, 0.2583, 0.5], ["Zr", "2b", 0.5, 0, 0], ["Zr", "4h", 0.2689, 0, 0.5]], "relaxed_in": "r²SCAN", "starting_structure": "a calculated one from the Alexandria database"}, "values": {"mean_charges_e": {"Y": 0.78, "Zr": -1.3}, "charges_of_unlike_sites_e": {"Y1": 0.62, "Y2": 0.83, "Y3": 0.82, "Zr1": -1.03, "Zr2": -1.44}, "mean_basin_volumes_Å3": {"Y": 22.8, "Zr": 38.1}}, "ground_state": {"method": "r²SCAN", "program": "our DFT code", "energy_above_hull_meV_per_atom": 171, "magnetic_order": "none"}, "run_times": {"this_property": ["Our DFT code, r²SCAN single point with Bader charges (8 atoms, 350 k-points): 54 s on 4 vCPUs (Intel Xeon)."]}}